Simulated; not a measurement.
{"formula": "Bi3SbO7", "space_group": "C222_1", "property": "orbital make-up of the electronic states", "method": {"name": "r²SCAN, with Löwdin's projections of the states", "program": "our DFT code", "known_error": "In our tests on 61 crystals, our DFT code and VASP agreed within 0.05 eV on a centre and 1 point on a share nine times in ten, but another choice of orbitals often changes a share by 10 to 60% of itself, and typically moves a centre by 0.1 eV, or by 0.3 for an early metal's d and 0.7 for a metal's p."}, "notes": ["Our DFT code projects the states on free atoms' orbitals, made orthogonal by Löwdin's method, and our own script averages over energy, so counts and shares are approximate.", "A shell's centre is the mean energy of the middle 80% of its filled states, over all its element's atoms, and its marks are the means around their 10% and 90% points. Its count includes its share of the bonds, so a formally empty shell has one too.", "What a shell has below the lowest energy that is counted, as in the 2s bands of N, O and F, is left out, so its count can be short.", "Energies are from the valence-band top, and states are counted down to −12 eV, or −17 for Bi 6s and Sb 5s. A shell may have gaps between its marks, so its centre is a mean and needn't be a level. Weight in a distant band can pull a mark far out, and the centre too.", "The shares of the highest filled and the lowest empty state are means over any states that are degenerate with them. Those within 0.3 eV can differ, since a flatter band nearby can outweigh that state.", "The rest of the states lies in shells that aren't named, such as most elements' outer s, or in no orbital, as between the atoms.", "These states are calculated without spin–orbit coupling, which would split Bi 6p and Sb 5p.", "The remaining notes are on the crystal's structure and ground state.", "With spin–orbit coupling a gap in r²SCAN is usually too narrow, so it needn't be nearer the real one than the gap without."], "caution": "The crystal's structure or ground state is in some doubt; see the notes after the results.", "structure": {"cell": {"a": 7.796, "b": 10.951, "c": 7.624}, "sites": [["Bi", "4a", 0.0374, 0, 0], ["Bi", "8c", 0.2387, 0.2566, 0.755], ["Sb", "4a", 0.5005, 0, 0], ["O", "4b", 0, 0.1321, 0.25], ["O", "4b", 0, 0.5565, 0.25], ["O", "4b", 0, 0.8639, 0.25], ["O", "8c", 0.1698, 0.371, 0.0418], ["O", "8c", 0.199, 0.3847, 0.4636]], "relaxed_in": "r²SCAN", "starting_structure": "a calculated one from the Alexandria database"}, "values": {"filled_shells": {"Bi 6s": {"electrons_per_atom": 1.8, "centre_eV": -8.46, "lower_mark_eV": -10.4, "upper_mark_eV": -0.6}, "Bi 6p": {"electrons_per_atom": 1.3, "centre_eV": -4.1, "lower_mark_eV": -5.7, "upper_mark_eV": -2.3}, "Sb 5s": {"electrons_per_atom": 0.7, "centre_eV": -8.82, "lower_mark_eV": -10.4, "upper_mark_eV": -6.0}, "Sb 5p": {"electrons_per_atom": 1.1, "centre_eV": -5.44, "lower_mark_eV": -7.4, "upper_mark_eV": -3.4}, "O 2p": {"electrons_per_atom": 5.0, "centre_eV": -3.07, "lower_mark_eV": -6.6, "upper_mark_eV": -1.0}}, "shares_within_0.3_eV_of_the_valence_band_top_percent": {"O 2p": 76, "Bi 6s": 19, "Bi 6p": 2, "the rest": 2}, "shares_within_0.3_eV_of_the_conduction_band_bottom_percent": {"Bi 6p": 56, "O 2p": 17, "Sb 5s": 10, "Bi 6s": 1, "Sb 5p": 1, "the rest": 15}, "shares_of_the_highest_filled_state_percent": {"O 2p": 77, "Bi 6s": 19, "Bi 6p": 2, "the rest": 2}, "shares_of_the_lowest_empty_state_percent": {"Bi 6p": 46, "Sb 5s": 17, "O 2p": 17, "Bi 6s": 1, "the rest": 19}}, "ground_state": {"method": "r²SCAN", "program": "our DFT code", "energy_above_hull_meV_per_atom": 34, "magnetic_order": "none"}, "notes_on_the_results": {"notes": ["The remaining notes are on the crystal's structure and ground state.", "The crystal lies 34 meV per atom above another structure of this formula, a measured one (COD 9009778) in space group P-1.", "Without spin–orbit coupling, a wide gap in r²SCAN of an oxide of Bi is typically within about 10% of the measured edge of absorption."]}, "run_times": {"this_property": ["Our DFT code, r²SCAN single point with density of states (22 atoms, 4×4×4 k-mesh, 648-point k-mesh for the density of states): 71 s on 16 vCPUs (AMD EPYC)."]}}